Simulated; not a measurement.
{"formula": "Rb3K2NaBr6", "space_group": "C2/m", "property": "Bader charges", "method": {"name": "r²SCAN+rVV10, with Bader's analysis of the density", "program": "our DFT code", "known_error": "In our tests on over 100 crystals, our DFT code's and VASP's mean charges of an element differed by 0.01 e in the median, and by about 0.3 e at most, in perchlorates, where our DFT code's match a calculation with all the electrons."}, "notes": ["A Bader charge is not an oxidation state: in a salt it's usually smaller, and in an alloy it also counts how the atoms share the space.", "Our own script averages the atoms' charges, and gives any maximum of the density on a bond between two like atoms of a non-metal or metalloid to those atoms.", "The remaining notes are on the crystal's structure and ground state.", "The gap of a halide in r²SCAN+rVV10 is typically 25 to 35% too narrow, by our tests."], "values": {"mean_charges_e": {"Rb": 0.83, "K": 0.84, "Na": 0.89, "Br": -0.84}, "mean_basin_volumes_Å3": {"Rb": 29.1, "K": 21.8, "Na": 10.7, "Br": 47.5}}, "structure": {"cell": {"a": 8.052, "b": 13.936, "c": 8.111, "beta": 109.37}, "sites": [["Rb", "2a", 0, 0, 0], ["Rb", "4g", 0, 0.329, 0], ["K", "4h", 0, 0.1656, 0.5], ["Na", "2d", 0, 0.5, 0.5], ["Br", "4i", 0.2594, 0, 0.7307], ["Br", "8j", 0.2342, 0.3411, 0.7268]], "relaxed_in": "r²SCAN+rVV10", "starting_structure": "a calculated one from the Alexandria database"}, "ground_state": {"method": "r²SCAN+rVV10", "program": "our DFT code", "energy_above_hull_meV_per_atom": 18, "magnetic_order": "none"}, "run_times": {"this_property": ["Our DFT code, r²SCAN+rVV10 single point with Bader charges (12 atoms, 96 k-points): 13 s on 16 vCPUs (Intel Xeon)."]}}